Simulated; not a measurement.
{"formula": "As", "space_group": "R-3m", "property": "the elastic constants, and the bulk, shear and Young's moduli", "method": {"name": "small strains, starting from the crystal as relaxed in BLYP", "program": "our DFT code", "run_in": "BLYP", "as_run": ["Our DFT code strained the relaxed crystal, in BLYP."], "by_quantity": ["elastic constant C₁₁, elastic constant C₁₂, elastic constant C₁₃, elastic constant C₃₃, elastic constant C₄₄, elastic constant C₆₆: BLYP; from a calculation that gave no moduli"], "in_general": "The cell is strained slightly along each independent direction, its atoms are relaxed, and the elastic constants are read from the stresses, in the ground state's own method and magnetic order. The moduli are Hill's means for a dense polycrystal at 0 K. They say how a perfect crystal gives at first, and nothing of when it yields or breaks. Our DFT code, VASP or ABINIT gives the forces and stresses, and our own scripts fit the constants to them. Outside our DFT code they also relax the atoms, and they correct VASP's stress for its cutoff."}, "notes": ["Our DFT code strained the relaxed crystal, in BLYP."], "caution": "Some of these results are doubtful; see the notes after them.", "structure": {"cell": {"a": 3.705, "c": 30.11}, "sites": [["As", "6c", 0, 0, 0.1897]], "relaxed_in": "BLYP", "starting_structure": "a measured one from the Crystallography Open Database"}, "values": {"bulk_modulus_in_GPa": null, "shear_modulus_in_GPa": null, "Young's_modulus_in_GPa": null}, "notes_on_the_results": {"notes": ["Elastic constants in GPa (atoms relaxed under strains of about 1%, x along a and y in the plane of a and b): C₁₁ = 46.1, C₁₂ = 8.6, C₁₃ = 0.0, C₃₃ = 0.1, C₄₄ = 0.0, C₁₄ = 0.0.", "Hill's mean would give a bulk modulus of 6.1 GPa and a shear modulus of 4.7 GPa. Those may be far off, and don't count as results, since the strain ε₃ costs too little to tell whether the crystal is mechanically stable."], "on_the_method": {"caveats": ["Its layers, chains or molecules are all but unbound in this functional, so its volume probably depends on where the relaxation stopped."]}}, "run_times": {"this_calculation": ["Our DFT code, BLYP relaxation in a fixed cell for the elastic constants, 4 runs (2 atoms, 169 k-points, 4 steps): 7 to 15 s each on 4 vCPUs, summing to 36 s."]}}